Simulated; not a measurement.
{"formula": "Sc2Ni3Si", "space_group": "P6_3/mmc", "property": "surface energy and work function", "of": {"face": "(1 0 -1 0)", "termination": "Sc2Ni, with 2 Ni at 0.72 Å beneath it as cut"}, "method": {"name": "r²SCAN on a slab", "program": "dft", "known_error": "In our r²SCAN tests, work functions were 0.2 eV too low on average and up to 0.7 (37 faces of 16 crystals), and five elements' mean surface energies within 21% of measurement; compounds' are untested."}, "notes": ["The slab has no spin, so any moment that Ni would take up at the face is left out.", "The surface stress is rough: in our test on one face of a metal, it went from 0.8 to 1.9 N/m with the mesh and the thickness.", "The cut breaks 31.6 Sc–Ni (2.76 to 2.88 Å), 10.5 Ni–Ni (2.47 Å), 10.5 Sc–Sc (3.01 Å) and 10.5 Sc–Si (2.90 Å) bonds per nm², for the two new faces together.", "The slab is bare and stoichiometric. A learned potential (PET-OMat) chose its cut and starting positions, from which r²SCAN relaxed it. A reconstruction may have been missed, and no other thickness was tried."], "values": {"surface_energy_J_per_m2": 1.99, "work_function_eV": 3.65, "tensile_surface_stress_averaged_over_directions_N_per_m": 2.7, "outer_atoms_move_out_from_slab_middle_A": {"Sc": 0.06, "Ni": -0.05}}, "structure": {"cell": {"a": 4.967, "c": 7.649}, "sites": [["Sc", "4f", "1/3", "2/3", 0.0594], ["Ni", "6h", 0.8322, 0.6644, 0.25], ["Si", "2a", 0, 0, 0]], "relaxed_in": "r²SCAN", "starting_structure": "a calculated one from the Materials Cloud three-dimensional crystals database, as copied in the data set Massive Atomic Diversity", "slab": {"atoms": 36, "thickness_A": 12.9, "surface_cell": {"a": 4.97, "b": 7.65, "gamma": 90.0}}}, "ground_state": {"method": "r²SCAN", "program": "dft", "energy_above_hull_meV_per_atom": 0, "magnetic_order": "none"}, "run_times": {"this_property": ["The learned potential PET-OMat, first guess at the structure, which DFT may not use (12 atoms): 9 s on 4 vCPUs (AMD EPYC).", "The learned potential PET-OMat, screening and relaxations of candidate slabs, 3 runs (at most 112 atoms): from 61 s (1 face) to 2.1 min (12 faces) on 16 vCPUs (AMD EPYC), summing to 4.2 min.", "r²SCAN relaxation in a fixed cell, 3 runs (cell with vacuum, 5 steps): from 13 s (24 atoms, 64 k-points) to 98 s (48 atoms, 40 k-points) on 16 vCPUs, summing to 3.0 min.", "r²SCAN relaxation in a fixed cell (36 atoms, 40 k-points, cell with vacuum, 4 steps): 2.8 min on 4 vCPUs (Intel Xeon).", "r²SCAN single point (48 atoms, 55 k-points, cell with vacuum): 4 s on one H100 GPU.", "r²SCAN single point, 2 runs (12 atoms): 29 s (1,089 k-points) and 4.2 min (1,265 k-points) on 4 vCPUs (Intel Xeon).", "r²SCAN single point, 5 runs: from 11 s (24 atoms, 121 k-points, cell with vacuum) to 2.0 min (48 atoms, 77 k-points, cell with vacuum) on 16 vCPUs, summing to 4.0 min.", "Together these used 3.5 vCPU-hours and 4 s of an H100.", "These runs were for 4 cuts of its faces together."]}}